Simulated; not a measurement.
{"molecule": "FeF(CO)4", "what": "How tetracarbonylfluoroiron ionises, takes up an electron and breaks into ions, in the gas", "formula": "C4FFeO4", "ligands": {"CO": "carbonyl"}, "about": "Each species is calculated as one molecule in vacuum, in its lowest form found. Molecules are chosen to fill series, and some have never been made.", "series": ["The ions of Fe(CO)4X, in the gas", "The ions of FeFₙ(CO)4, in the gas", "The ions of FeF(CO)ₙ, in the gas", "Ions by the loss of X from Fe(CO)4X, in the gas", "Ions by the loss of F from FeF(CO)ₙ, in the gas", "Ions by the loss of CO from Fe(CO)4X, in the gas", "Ions by the loss of CO from FeFₙ(CO)4, in the gas", "Ions by the loss of CO from FeF(CO)ₙ, in the gas"], "method": {"program": "PySCF 2.15.1, with density fitting. Our own code converges most of its orbitals, by direct minimisation, moves the atoms, and does some of its sums in a faster order.", "structures": "Relaxed in ωB97X-D3(BJ) and def2-TZVP (def2-SVP on C and H past 12 atoms), with core potentials beyond Kr, and with diffuse s and p functions for an anion. Differences of its forces gave the harmonic vibrations. Hirshfeld's charges and spins rest on spherical, spin-restricted Hartree–Fock atoms in their ground configurations, with fractional fillings.", "search": "A neutral's shapes, conformers and spins were searched with the learned potential OrbMol-v2, and then with DFT. Each ion was relaxed in its likely spins, first in def2-SVP, from the neutral's structure, from forms that the potential proposed and, with up to 8 atoms, from stretched and bent ones. It's the lowest form that any start reached, even if its bonds changed. Other isomers weren't searched for, and may lie lower.", "energies": "Differences of single points on those structures, with all electrons and scalar relativity (X2C), in x2c-TZVPPall with diffuse s, p and d functions (on H, x2c-TZVPall with a diffuse s). Each electronic state is the lowest found in ωB97X-D3(BJ), and the other methods start from it. Open shells are unrestricted, and so is a singlet where that was found to lower it. The main method is ωB97M-V, whose VV10 term is added after convergence, and B2GP-PLYP is a double hybrid. Each species has the spin that is lowest in ωB97M-V, unless all three other functionals put another lower. PBE0, and r²SCAN more so, tend to spread a hole or an extra electron too widely, which makes such ions too stable. An anion counts only if it holds its electron, in ωB97M-V and at its own structure, since the energy of one that doesn't depends on the basis.", "shared_terms": "Every method's value includes the same spin–orbit shift, from two-component X2C with Boettger's screening, in a split-valence basis, with 30% exact and 70% non-collinear Slater exchange, whose spin part is scaled where a transition metal's spin would otherwise change. In tests that scaling itself lowered a state by up to 0.14 eV (2% of an ionisation energy), and which states had it isn't recorded. The shift can also miss much of a degenerate level's lowering, which matters most in small radicals of heavy metals. Adiabatic values and thresholds are for 0 K, with the same unscaled zero-point energies. Vertical ones have none. An affinity is positive where the anion lies below the neutral.", "neutrals_whose_search_was_refined_in_PBE0-D3(BJ)_in_dft": ["Fe(CO)4", "CO"]}, "checks_against_measurements": ["On 24 measured vertical ionisation energies of transition metals' compounds (d⁰ and d¹⁰ halides and oxides, metallocenes and two carbonyls), ωB97M-V is off by a mean of 0.22 eV (2.3%), which passes the limit of 5% that was set beforehand, as do its trends. It had no case like this one, so this counts as unchecked.", "On 23 measured adiabatic ionisation energies of transition metals' compounds (small oxides, carbonyls, Cp compounds and three monofluorides), ωB97M-V is off by a mean of 0.22 eV (2.9%), which passes the limit of 5% that was set beforehand, as do its trends. It had no case like this one, so this counts as unchecked.", "On 36 measured adiabatic electron affinities of transition metals' compounds (mostly oxides and carbonyls, with only two halides), ωB97M-V is off by a mean of 0.20 eV (9.8%), which passes the limit of 12% that was set beforehand, as do its trends. It had no case like this one, so this counts as unchecked.", "On 14 measured vertical detachment energies (two thirds of them of metal halides' closed-shell anions), ωB97M-V is off by a mean of 0.13 eV (2.7%), but that is too few to judge. It gave no value for 1 more. Its mean signed error is -2.0%, and its largest is 0.22 eV. Its differences between related molecules are 17% off, and 5 of the 5 that are clearly not zero have the right sign. The other methods' mean errors are PBE0-D3(BJ) 11.1% on 14, r²SCAN-D4 15.0% on 14, B2GP-PLYP-D3(BJ) 5.4% on 14, CCSD(T) 1.2% on 14.", "On 16 measured thresholds of dissociative ionisation (of halomethanes, three hydrides and three carbonyls), ωB97M-V is off by a mean of 0.25 eV (2.1%), which passes the limit of 3% that was set beforehand, as do its trends. It had no case like this one, so this counts as unchecked.", "Vertical affinities and the other thresholds have no check of their own."], "check_of_the_search": "120 of these molecules, of up to 25 atoms, were drawn at random and calculated again from other starts, with twice the search. Of 63 main-group ones, 59 kept their ionisation energies and adiabatic affinity within 0.05 eV (about 0.5% of an ionisation energy), and in 1 a value changed by over 0.2 eV or only one search found the ion. Of 57 with a transition metal, 54 kept their ionisation energies and adiabatic affinity within 0.05 eV (about 0.5% of an ionisation energy), and in none a value changed by over 0.2 eV or only one search found the ion.", "check_in_a_second_code": "Psi4 1.11 repeated ωB97M-V's single points for 56 small molecules drawn at random, from its own first guess and with no search for the electronic state. Of 99 adiabatic ionisation energies and affinities, 88 agree within 0.02 eV (about 0.2% of an ionisation energy, or 1% of an affinity), and 9 differ by over 0.1 eV. In 8 of those Psi4's total energies are the higher, as they would be if it stopped in a higher state. The median difference is 0.3 meV. ", "doubts": ["Some of these results are doubtful; see the notes after them."], "ionisation": {"vertical_ionisation_energy": {"eV": {"ωB97M-V": 8.14, "PBE0-D3(BJ)": 8.47, "r²SCAN-D4": 8.58, "B2GP-PLYP-D3(BJ)": 9.12}, "agreement": "They agree on its sign, and span 0.98 eV (12% of ωB97M-V's).", "of_which_eV": {"spin–orbit": 0.0}}, "adiabatic_ionisation_energy": {"eV": {"ωB97M-V": 7.43, "PBE0-D3(BJ)": 7.9, "r²SCAN-D4": 9.0, "B2GP-PLYP-D3(BJ)": 8.56}, "agreement": "They agree on its sign, and span 1.57 eV (21% of ωB97M-V's).", "of_which_eV": {"zero-point": -0.13, "spin–orbit": 0.0}}, "the_ion's_relaxation_from_the_neutral's_structure_in_ωB97M-V_eV": -0.59, "the_orbital_that_is_emptied_in_ωB97M-V": {"percent_on": {"Fe 3d": 67, "C 2p": 10, "C 2s": 9, "F 2p": 5, "O 2p": 5}, "rms_radius_Å": 1.3, "without_that_electron_it_is_a": "singlet"}}, "attachment": {"vertical_electron_affinity": {"eV": {"ωB97M-V": 1.24, "PBE0-D3(BJ)": 1.41, "r²SCAN-D4": 1.72, "B2GP-PLYP-D3(BJ)": 2.29}, "agreement": "They agree on its sign, and span 1.05 eV (85% of ωB97M-V's).", "of_which_eV": {"spin–orbit": 0.0}}, "adiabatic_electron_affinity": {"eV": {"ωB97M-V": 2.04, "PBE0-D3(BJ)": 2.28, "r²SCAN-D4": 2.67, "B2GP-PLYP-D3(BJ)": 3.54}, "agreement": "They agree on its sign, and span 1.50 eV (74% of ωB97M-V's).", "of_which_eV": {"zero-point": -0.01, "spin–orbit": 0.0}}, "anion's_vertical_detachment_energy": {"eV": {"ωB97M-V": 3.02, "PBE0-D3(BJ)": 3.17, "r²SCAN-D4": 3.38, "B2GP-PLYP-D3(BJ)": 4.33}, "agreement": "They agree on its sign, and span 1.31 eV (43% of ωB97M-V's).", "of_which_eV": {"spin–orbit": 0.0}}, "the_ion's_relaxation_from_the_neutral's_structure_in_ωB97M-V_eV": -0.81, "the_extra_electron's_orbital_in_the_relaxed_anion_in_ωB97M-V": {"percent_on": {"Fe 3d": 61, "C 2p": 18, "O 2p": 12, "C 2s": 4}, "rms_radius_Å": 1.5, "without_that_electron_it_is_a": "doublet"}}, "breaking": {"a_threshold_is": "The least energy that an electron has to bring, for two parts at rest in their lowest forms. An ion can appear later than that, since no barrier or rate of breaking is calculated, and attachment happens only at the molecule's resonances, which aren't calculated either. A negative threshold means that the step gives out energy. To break a bond into neutrals or an ion pair, an electron usually has to excite the molecule first, which can take several eV more than the energy given. Only the breaks that are listed were calculated, and another, such as one within a ligand or the loss of H2 or HX, may need less.", "breaks": [{"parts": [{"species": "Fe(CO)4", "name": "tetracarbonyliron", "spins": {"Fe(CO)4": "triplet", "Fe(CO)4⁺": "doublet", "Fe(CO)4⁻": "doublet"}, "in_ωB97M-V_eV": {"adiabatic ionisation energy": 6.96, "adiabatic electron affinity": 1.92}}, {"species": "F", "name": "fluorine atom", "spins": {"F": "doublet", "F⁺": "triplet", "F⁻": "singlet"}, "in_ωB97M-V_eV": {"adiabatic ionisation energy": 17.43, "adiabatic electron affinity": 3.34}}], "thresholds": [{"bond dissociation energy at 0 K": "FeF(CO)4 → Fe(CO)4 + F", "eV": {"ωB97M-V": 3.97, "PBE0-D3(BJ)": 3.65, "r²SCAN-D4": 3.76, "B2GP-PLYP-D3(BJ)": 3.76}, "agreement": "They agree on its sign, and span 0.32 eV (8% of ωB97M-V's).", "of_which_eV": {"zero-point": -0.07, "spin–orbit": 0.0}}, {"dissociative ionisation": "e⁻ + FeF(CO)4 → Fe(CO)4⁺ + F + 2 e⁻", "eV": {"ωB97M-V": 10.92, "PBE0-D3(BJ)": 10.94, "r²SCAN-D4": 11.5, "B2GP-PLYP-D3(BJ)": 11.32}, "agreement": "They agree on its sign, and span 0.58 eV (5% of ωB97M-V's).", "of_which_eV": {"zero-point": -0.04, "spin–orbit": 0.0}, "dissociation_energy_of_FeF(CO)4⁺_into_these_in_ωB97M-V_eV": 3.49}, {"dissociative ionisation": "e⁻ + FeF(CO)4 → Fe(CO)4 + F⁺ + 2 e⁻", "eV": {"ωB97M-V": 21.4, "PBE0-D3(BJ)": 21.08, "r²SCAN-D4": 21.28, "B2GP-PLYP-D3(BJ)": 21.13}, "agreement": "They agree on its sign, and span 0.32 eV (1% of ωB97M-V's).", "of_which_eV": {"zero-point": -0.07, "spin–orbit": 0.0}, "dissociation_energy_of_FeF(CO)4⁺_into_these_in_ωB97M-V_eV": 13.96}, {"dissociative attachment": "e⁻ + FeF(CO)4 → Fe(CO)4⁻ + F", "eV": {"ωB97M-V": 2.04, "PBE0-D3(BJ)": 1.47, "r²SCAN-D4": 1.18, "B2GP-PLYP-D3(BJ)": 1.69}, "agreement": "They agree on its sign, and span 0.86 eV (42% of ωB97M-V's).", "of_which_eV": {"zero-point": -0.06, "spin–orbit": 0.0}, "dissociation_energy_of_FeF(CO)4⁻_into_these_in_ωB97M-V_eV": 4.08}, {"dissociative attachment": "e⁻ + FeF(CO)4 → Fe(CO)4 + F⁻", "eV": {"ωB97M-V": 0.63, "PBE0-D3(BJ)": 0.43, "r²SCAN-D4": 0.47, "B2GP-PLYP-D3(BJ)": 0.41}, "agreement": "They agree on its sign, and span 0.22 eV (35% of ωB97M-V's).", "of_which_eV": {"zero-point": -0.07, "spin–orbit": 0.0}, "dissociation_energy_of_FeF(CO)4⁻_into_these_in_ωB97M-V_eV": 2.67}, {"ion pair": "e⁻ + FeF(CO)4 → Fe(CO)4⁺ + F⁻ + e⁻", "eV": {"ωB97M-V": 7.59, "PBE0-D3(BJ)": 7.72, "r²SCAN-D4": 8.21, "B2GP-PLYP-D3(BJ)": 7.97}, "agreement": "They agree on its sign, and span 0.62 eV (8% of ωB97M-V's).", "of_which_eV": {"zero-point": -0.04, "spin–orbit": 0.0}}]}, {"parts": [{"species": "FeF(CO)3", "name": "tricarbonylfluoroiron", "spins": {"FeF(CO)3": "quartet", "FeF(CO)3⁺": "quintet", "FeF(CO)3⁻": "triplet"}, "in_ωB97M-V_eV": {"adiabatic ionisation energy": 7.37, "adiabatic electron affinity": 2.06}}, {"species": "CO", "name": "carbon monoxide", "spins": {"CO": "singlet", "CO⁺": "doublet"}, "in_ωB97M-V_eV": {"adiabatic ionisation energy": 14.21}, "notes": ["No form of CO⁻ was found that holds its electron and lies less than 1 eV above CO, in ωB97X-D3(BJ) and without zero-point energy."]}], "thresholds": [{"bond dissociation energy at 0 K": "FeF(CO)4 → FeF(CO)3 + CO", "eV": {"ωB97M-V": 0.56, "PBE0-D3(BJ)": 0.74, "r²SCAN-D4": 1.24, "B2GP-PLYP-D3(BJ)": 1.51}, "agreement": "They agree on its sign, and span 0.95 eV (170% of ωB97M-V's).", "of_which_eV": {"zero-point": -0.15, "spin–orbit": 0.0}}, {"dissociative ionisation": "e⁻ + FeF(CO)4 → FeF(CO)3⁺ + CO + 2 e⁻", "eV": {"ωB97M-V": 7.93, "PBE0-D3(BJ)": 8.43, "r²SCAN-D4": 9.55, "B2GP-PLYP-D3(BJ)": 9.08}, "agreement": "They agree on its sign, and span 1.62 eV (20% of ωB97M-V's).", "of_which_eV": {"zero-point": -0.17, "spin–orbit": 0.0}, "dissociation_energy_of_FeF(CO)4⁺_into_these_in_ωB97M-V_eV": 0.5}, {"dissociative ionisation": "e⁻ + FeF(CO)4 → FeF(CO)3 + CO⁺ + 2 e⁻", "eV": {"ωB97M-V": 14.77, "PBE0-D3(BJ)": 14.72, "r²SCAN-D4": 15.08, "B2GP-PLYP-D3(BJ)": 15.54}, "agreement": "They agree on its sign, and span 0.82 eV (6% of ωB97M-V's).", "of_which_eV": {"zero-point": -0.15, "spin–orbit": 0.0}, "dissociation_energy_of_FeF(CO)4⁺_into_these_in_ωB97M-V_eV": 7.34}, {"dissociative attachment": "e⁻ + FeF(CO)4 → FeF(CO)3⁻ + CO", "eV": {"ωB97M-V": -1.51, "PBE0-D3(BJ)": -1.67, "r²SCAN-D4": -1.69, "B2GP-PLYP-D3(BJ)": -0.55}, "agreement": "They agree on its sign, and span 1.14 eV (75% of ωB97M-V's).", "of_which_eV": {"zero-point": -0.13, "spin–orbit": 0.0}, "dissociation_energy_of_FeF(CO)4⁻_into_these_in_ωB97M-V_eV": 0.54}, {"ion pair": "e⁻ + FeF(CO)4 → FeF(CO)3⁻ + CO⁺ + e⁻", "eV": {"ωB97M-V": 12.71, "PBE0-D3(BJ)": 12.31, "r²SCAN-D4": 12.14, "B2GP-PLYP-D3(BJ)": 13.48}, "agreement": "They agree on its sign, and span 1.34 eV (11% of ωB97M-V's).", "of_which_eV": {"zero-point": -0.13, "spin–orbit": 0.0}}]}], "notes": ["In ωB97M-V the lowest dissociative ionisation here is e⁻ + FeF(CO)4 → FeF(CO)3⁺ + CO + 2 e⁻, at 7.93 eV. It's the lowest in the other methods too.", "In ωB97M-V the lowest dissociative attachment here is e⁻ + FeF(CO)4 → FeF(CO)3⁻ + CO, at -1.51 eV. It's the lowest in the other methods too."]}, "structures": [{"species": "FeF(CO)4", "spin": "doublet", "⟨S²⟩_in_ωB97M-V": 0.76, "spins_relaxed": ["doublet", "quartet"], "starts_relaxed": {"by the learned potential": 21, "by DFT": 3}, "in_ωB97X-D3(BJ)": {"parts": [{"part": "Fe", "count": 1, "Hirshfeld_charge_e": 0.05, "Hirshfeld_spin": 0.92}, {"part": "F", "count": 1, "distances_Å": {"Fe–F": 1.861}, "Hirshfeld_charge_e": -0.33, "Hirshfeld_spin": 0.04}, {"part": "CO", "count": 1, "distances_Å": {"Fe–C": 1.903}, "Hirshfeld_charge_e": 0.07, "Hirshfeld_spin": 0.02}, {"part": "CO", "count": 1, "distances_Å": {"Fe–C": 1.809}, "Hirshfeld_charge_e": 0.01, "Hirshfeld_spin": -0.02}, {"part": "CO", "count": 2, "distances_Å": {"Fe–C": 1.88}, "Hirshfeld_charge_e": 0.11, "Hirshfeld_spin": 0.02}], "angles_degrees": {"C–Fe–C": [92, 93, 98, 163], "C–Fe–F": [85, 101, 161]}, "zero_point_energy_eV": 0.95, "atoms_Å": "Fe 0.000 0.000 0.000; F 1.758 0.508 -0.338; C -0.795 0.351 -1.693; O -1.203 0.582 -2.721; C -1.471 -0.606 0.861; O -2.387 -0.989 1.415; C -0.183 1.723 0.729; O -0.233 2.771 1.140; C 0.611 -1.741 -0.361; O 1.035 -2.758 -0.598"}}, {"species": "FeF(CO)4⁺", "spin": "quintet", "⟨S²⟩_in_ωB97M-V": 6.02, "spins_relaxed": ["singlet", "triplet", "quintet"], "electronic_energies_of_other_low_spins_over_this_one_eV": {"singlet": {"ωB97M-V": 0.22, "PBE0-D3(BJ)": 0.13, "r²SCAN-D4": -0.75, "B2GP-PLYP-D3(BJ)": 0.19}, "triplet": {"ωB97M-V": 0.38, "PBE0-D3(BJ)": 0.29, "r²SCAN-D4": -0.14, "B2GP-PLYP-D3(BJ)": 0.49}}, "starts_relaxed": {"by the learned potential": 60, "by DFT": 7}, "in_ωB97X-D3(BJ)": {"parts": [{"part": "Fe", "count": 1, "Hirshfeld_charge_e": 0.39, "Hirshfeld_spin": 3.56}, {"part": "F", "count": 1, "distances_Å": {"Fe–F": 1.761}, "Hirshfeld_charge_e": -0.27, "Hirshfeld_spin": 0.25}, {"part": "CO", "count": 2, "distances_Å": {"Fe–C": 2.206}, "Hirshfeld_charge_e": 0.24, "Hirshfeld_spin": 0.05}, {"part": "CO", "count": 2, "distances_Å": {"Fe–C": 2.314}, "Hirshfeld_charge_e": 0.2, "Hirshfeld_spin": 0.04}], "angles_degrees": {"C–Fe–C": [90, 133, 179], "C–Fe–F": [90, 91, 113, 114]}, "zero_point_energy_eV": 0.823, "atoms_Å": "Fe 0.000 0.000 0.000; F 1.573 0.063 0.789; C 0.042 0.498 -2.148; O 0.165 0.765 -3.224; C -1.626 -0.572 1.370; O -2.372 -0.868 2.144; C -0.367 2.230 0.495; O -0.368 3.300 0.815; C 0.346 -2.229 -0.519; O 0.692 -3.279 -0.676"}}, {"species": "FeF(CO)4⁻", "spin": "singlet", "spins_relaxed": ["singlet", "triplet"], "starts_relaxed": {"by the learned potential": 22, "by DFT": 3}, "in_ωB97X-D3(BJ)": {"parts": [{"part": "Fe", "count": 1, "Hirshfeld_charge_e": -0.11}, {"part": "F", "count": 1, "distances_Å": {"Fe–F": 1.969}, "Hirshfeld_charge_e": -0.39}, {"part": "CO", "count": 3, "distances_Å": {"Fe–C": 1.802}, "Hirshfeld_charge_e": -0.12}, {"part": "CO", "count": 1, "distances_Å": {"Fe–C": 1.753}, "Hirshfeld_charge_e": -0.13}], "angles_degrees": {"C–Fe–C": [94, 119, 120], "C–Fe–F": [86, 180]}, "zero_point_energy_eV": 0.96, "atoms_Å": "Fe 0.000 0.000 0.000; F 1.653 0.645 -0.852; C -0.799 0.302 -1.587; O -1.278 0.504 -2.612; C -1.473 -0.573 0.758; O -2.443 -0.949 1.256; C 0.212 1.357 1.167; O 0.379 2.232 1.893; C 0.879 -1.550 0.270; O 1.467 -2.525 0.425"}}], "notes_on_the_results": {"doubts": ["ωB97M-V lies 0.50 eV outside the other functionals' range for e⁻ + FeF(CO)4 → FeF(CO)3⁺ + CO + 2 e⁻ (and over 0.3 eV for the vertical ionisation energy, the adiabatic ionisation energy and 1 more threshold), so the main value is unsure. In smaller compounds of transition metals where it did so, CCSD(T) usually lay towards the others.", "The double hybrid lies 0.96 eV outside the other functionals' range for e⁻ + FeF(CO)4 → FeF(CO)3⁻ + CO (and over 0.6 eV for the adiabatic electron affinity, the anion's vertical detachment energy and 1 more threshold). Either side may be wrong, as where one determinant describes a species badly.", "The methods disagree on the spin of FeF(CO)4⁺: the singlet is lower in r²SCAN-D4, by up to 0.75 eV. The relaxed FeF(CO)4⁺ is taken as the quintet in every method.", "The methods disagree on the spin of FeF(CO)4⁺: the triplet is lower in r²SCAN-D4, by up to 0.14 eV. The relaxed FeF(CO)4⁺ is taken as the quintet in every method.", "The methods disagree on the spin of Fe(CO)4: the singlet is lower in B2GP-PLYP-D3(BJ), by up to 1.11 eV. The relaxed Fe(CO)4 is taken as the triplet in every method.", "In the reference determinant of B2GP-PLYP-D3(BJ), Fe(CO)4 is a mixture of spins (⟨S²⟩ is 2.44, against 2.00 for a pure triplet), which makes B2GP-PLYP-D3(BJ) less sure.", "The methods disagree on the spin of Fe(CO)4⁺: the quartet is lower in ωB97M-V, by up to 0.05 eV. The relaxed Fe(CO)4⁺ is taken as the doublet in every method.", "In the reference determinant of B2GP-PLYP-D3(BJ), Fe(CO)4⁻ is a mixture of spins (⟨S²⟩ is 1.73, against 0.75 for a pure doublet), which makes B2GP-PLYP-D3(BJ) less sure.", "The methods disagree on the spin of FeF(CO)3: the doublet is lower in r²SCAN-D4, by up to 0.13 eV. The relaxed FeF(CO)3 is taken as the quartet in every method.", "In the reference determinant of B2GP-PLYP-D3(BJ), FeF(CO)3 is a mixture of spins (⟨S²⟩ is 4.19, against 3.75 for a pure quartet), which makes B2GP-PLYP-D3(BJ) less sure.", "In ωB97M-V, FeF(CO)3⁻ is a mixture of spins (⟨S²⟩ is 2.19, against 2.00 for a pure triplet), and no energy is corrected for that.", "In r²SCAN-D4 the adiabatic ionisation energy is above the vertical one, by up to 0.55 eV in electronic energy, which a method's own lowest structures and states couldn't give. These are single points on ωB97X-D3(BJ)'s, so at least one of the two values is poor there."]}, "run_times": ["search over shapes, conformers and spins, with the learned potential OrbMol-v2, 2 runs (8 to 10 atoms): 19 to 35 s each on 4 vCPUs (AMD EPYC).", "ωB97X-D3(BJ) relaxations of a neutral species, with its vibrations, and its single points in four functionals and with spin–orbit coupling, and its ions at that structure, its Hartree–Fock orbitals and its dipole in small fields, in PySCF, 3 runs (8 to 10 atoms): 1,854 to 3,105 s each on 8 vCPUs (AMD EPYC).", "search over the ions' shapes, conformers and spins, with the learned potential OrbMol-v2, 3 runs (8 to 10 atoms): 44 to 86 s each on 4 vCPUs (AMD EPYC).", "ωB97X-D3(BJ) relaxations of a cation, with its vibrations, and its single points in four functionals and with spin–orbit coupling, in PySCF, 3 runs (8 to 10 atoms): 1,452 to 2,735 s each on 8 vCPUs (AMD EPYC).", "ωB97X-D3(BJ) relaxations of an anion, with its vibrations, and its single points in four functionals and with spin–orbit coupling, in PySCF, 3 runs (8 to 10 atoms): 2,262 to 2,544 s each on 8 vCPUs (AMD EPYC, Intel Xeon).", "ωB97X-D3(BJ) relaxations of a neutral species, with its vibrations, and its single points in four functionals and with spin–orbit coupling, and its ions at that structure, its Hartree–Fock orbitals and its dipole in small fields, in PySCF, 2 runs (1 to 2 atoms): 14 to 21 s each on 4 vCPUs (AMD EPYC).", "ωB97X-D3(BJ) relaxations of a cation, with its vibrations, and its single points in four functionals and with spin–orbit coupling, in PySCF, 2 runs (1 to 2 atoms): 10 to 26 s each on 4 vCPUs (AMD EPYC).", "ωB97X-D3(BJ) relaxations of an anion, with its vibrations, and its single points in four functionals and with spin–orbit coupling, in PySCF (1 atoms): 13 s on 4 vCPUs (AMD EPYC).", "ωB97X-D3(BJ) relaxations of an anion, in PySCF (2 atoms): 14 s on 4 vCPUs (AMD EPYC)."]}